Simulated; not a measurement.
{"material": "amorphous Hf₇₉Mg₁₆La₅ oxide", "nominal_atomic_percent": {"Hf": 28.06, "La": 1.78, "Mg": 5.68, "O": 64.48}, "how_its_cells_were_made": "The learned potential PET-MAD-S 1.6 cooled 6 melts of about 100 atoms (starting temperature 4200 to 4500 K) at 93 to 280 K/ps, with its pressure corrected to DFT's, to 45% of their starting temperature, and then to 300 K in a few ps. VASP, in r²SCAN+rVV10 without spin, then relaxed each glass's atoms and volume at 0 K. Springs kept the hot anions from pairing. So fast a quench leaves more disorder than a real glass has, and the composition may really crystallise or unmix.", "cell": "Number 5 of 6. One cell's values scatter about the glass's.", "atoms_in_the_cell": {"Hf": 28, "La": 2, "Mg": 5, "O": 64}, "structure": {"method": "A learned potential's quench, last relaxed in r²SCAN+rVV10 by our DFT code.", "cubic_cell_side_angstrom": 10.647, "positions_angstrom": {"Hf": [[2.6, 6.35, 0.5], [1.58, 5.71, 5.16], [1.94, 3.44, 2.8], [0.02, 8.15, 3.03], [4.99, 1.11, 3.25], [7.34, 8.98, 3.67], [5.02, 3.51, 0.84], [8.2, 1.52, 3.63], [9.4, 0.36, 8.95], [9.7, 9.96, 5.95], [4.52, 10.04, 0.64], [3.98, 8.2, 3.74], [5.56, 6.63, 6.96], [9.33, 6.9, 0.61], [1.83, 8.88, 7.07], [3.21, 4.08, 8.46], [0.29, 0.78, 2.48], [2.8, 1.0, 9.04], [6.61, 9.27, 8.65], [4.73, 10.36, 6.29], [4.98, 5.16, 3.66], [8.94, 4.62, 3.37], [1.0, 9.25, 10.45], [0.49, 6.29, 8.11], [5.92, 1.86, 8.79], [5.59, 6.92, 0.91], [6.95, 3.77, 5.77], [0.39, 3.63, 10.3]], "La": [[7.87, 5.02, 9.06], [10.61, 2.93, 6.5]], "Mg": [[8.94, 6.95, 6.28], [3.65, 2.99, 5.73], [8.25, 2.25, 0.57], [7.97, 9.99, 0.88], [2.07, 0.11, 4.7]], "O": [[7.39, 5.69, 6.66], [4.27, 3.18, 2.77], [1.65, 7.28, 3.89], [7.49, 0.55, 9.79], [3.16, 10.33, 7.61], [10.54, 8.23, 6.86], [6.77, 0.09, 2.63], [4.83, 0.2, 9.46], [9.58, 6.85, 9.19], [9.43, 1.06, 7.09], [5.08, 4.24, 5.51], [4.34, 5.38, 10.59], [8.11, 10.53, 4.82], [0.83, 0.02, 8.97], [3.77, 6.51, 2.4], [3.04, 9.12, 5.33], [2.18, 4.04, 6.64], [8.75, 3.33, 5.0], [6.23, 0.39, 7.37], [7.44, 6.46, 0.33], [5.14, 8.61, 7.29], [8.39, 9.46, 7.78], [4.65, 5.3, 7.97], [9.63, 9.42, 10.36], [6.39, 2.13, 4.41], [5.56, 9.46, 4.67], [0.19, 9.79, 4.12], [2.03, 1.51, 3.33], [7.12, 5.13, 4.11], [3.82, 8.06, 0.38], [10.21, 4.39, 8.4], [8.83, 8.1, 4.77], [6.67, 3.14, 10.36], [9.64, 4.88, 0.38], [1.65, 7.97, 9.01], [6.28, 8.98, 0.13], [10.14, 1.53, 4.14], [2.62, 10.58, 0.1], [4.79, 6.8, 4.98], [1.63, 2.65, 8.91], [5.03, 1.36, 1.24], [2.15, 6.82, 6.75], [4.13, 2.28, 7.58], [1.8, 5.31, 9.42], [9.03, 0.8, 1.78], [9.64, 2.19, 9.85], [7.05, 3.11, 7.67], [3.87, 1.13, 5.04], [0.64, 2.46, 1.37], [5.89, 5.04, 1.85], [10.43, 5.65, 6.17], [0.43, 4.27, 3.92], [8.21, 3.18, 2.3], [9.66, 6.33, 2.65], [6.69, 7.23, 8.57], [0.78, 7.34, 0.9], [2.95, 4.59, 4.21], [0.87, 9.61, 1.81], [0.97, 10.62, 6.3], [3.95, 9.98, 2.66], [2.0, 4.53, 1.15], [8.7, 8.58, 2.08], [5.9, 7.83, 2.69], [4.02, 2.77, 9.89]]}}, "density": {"method": "The volume that VASP's r²SCAN+rVV10 gave after the learned potential's quench.", "known_error": "It was 4% from the measured density (root mean square) in 45 oxide glasses and dense films.", "g_per_cm3": 8.84}, "thermal_conductivity": {"method": "Calculated by the harmonic theory of Allen and Feldman, in r²SCAN+rVV10 without spin, by our plane-wave PAW DFT code. That relaxed the cell's atoms again at its volume, to 0.003 eV/Å, and found its force constants by perturbation theory, at 500 eV and Γ. They were interpolated to 4×4×4 wavevectors, with the long-ranged forces of the Born charges. A mode's diffusivity sums its couplings to the others by the heat flux, and we gave that sum's delta function a Gaussian's standard deviation of 1.1 meV, which is four spacings of the lower half of the modes. The modes have Bose–Einstein statistics, and the structure is frozen at every temperature. Anharmonicity, the long free paths of sound waves, any electrons' heat and a film's interfaces are left out.", "known_error": "It usually reads low, and it failed its check on films. For about 55 bulk oxide glasses at room temperature, it gave a median 0.8 of the measured value, and 0.65 to 1.1 for eight in ten. About a quarter of those were measured as diffusivities, which we multiplied by our own heat capacities. For 19 oxide and nitride films the median was 0.8 too, but that range was 0.5 to 1.6, and it predicted the changes between one laboratory's films no better than assuming none. In–Zn and In–Ga–Zn oxides read 0.45 to 0.75, and no oxide of Hf or Zr could be checked. Other temperatures are nearly unchecked, and the cold values can be much lower still, as Si₃N₄'s was at 100 K.", "at_300_k_w_per_m_k": 0.857, "along_x_y_and_z_at_300_k_w_per_m_k": [0.762, 0.946, 0.863], "by_temperature_w_per_m_k": {"100 K": 0.413, "150 K": 0.576, "200 K": 0.701, "250 K": 0.792, "300 K": 0.857, "400 K": 0.938, "500 K": 0.983, "600 K": 1.01}}, "dielectric_response": {"method": "Perturbation theory in r²SCAN+rVV10 by our DFT code, on a shifted 2×2×2 mesh, with the ions' part from the harmonic modes at Γ. One soft mode can dominate that part in a cell.", "known_error": "These weren't themselves checked against measurements. In 356 oxide cells both constants were a median 2% above those of a method in VASP, whose static constant erred by about 25% against measured oxides. That one was 1.6 to 1.8 times too high for five of nine films with much La or Zr, and only 0.4 to 0.6 of the four highest measured constants, those of Nb₂O₅, SrTa₂O₆, LaLuO₃ and a bismuth borate.", "electronic_dielectric_constant": 4.3, "static_dielectric_constant": 22.4, "mean_born_charges_e": {"Hf": 4.93, "La": 4.29, "Mg": 2.2, "O": -2.46}}, "notes_on_the_results": {"remarks": ["1 of the 6 melts showed Bragg peaks at first, and ended amorphous only when cooled again, faster."]}, "run_times": ["r²SCAN+rVV10 relaxation, perturbation theory with a field and Allen–Feldman sums in our DFT code (99 atoms): 782 s on 16 vCPUs (AMD EPYC)."]}